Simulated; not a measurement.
{"formula": "InN", "space_group": "P6_3mc", "property": "the optical frequencies, with the atoms that move in each", "method": {"name": "lattice dynamics at Γ, starting from the crystal as relaxed in SCAN", "program": "VASP 6.6.1", "run_in": "SCAN", "as_run": ["VASP calculated the vibrations at Γ from displacements in SCAN, for the relaxed crystal."], "in_general": "The harmonic frequencies at the zone centre of the primitive cell are calculated in the ground state's own method and magnetic order, for a metal or an insulator. They leave out the longitudinal shift, anharmonicity and the rest of the zone, so they can't show that a crystal is stable. Against 15 or more crystals' measurements, r²SCAN's and HSE06's highest frequency was typically 2 or 3% off, more if soft. Our DFT code gives the force constants, or VASP the forces on displaced atoms, from which our own scripts take them. The scripts impose the crystal's symmetry and the acoustic sum rule, and find the modes."}, "notes": ["VASP calculated the vibrations at Γ from displacements in SCAN, for the relaxed crystal."], "structure": {"cell": {"a": 3.541, "c": 5.718}, "sites": [["In", "2b", "1/3", "2/3", 0], ["N", "2b", "1/3", "2/3", 0.3791]], "relaxed_in": "SCAN", "starting_structure": "a measured one from the Crystallography Open Database"}, "values": {"lowest_optical_vibration_at_Γ_in_cm⁻¹": 87, "highest_vibration_at_Γ_without_the_longitudinal_shift_in_cm⁻¹": 572}, "notes_on_the_results": {"notes": ["Optical vibrations at Γ in cm⁻¹, each with the element that has the largest share of its kinetic energy: 87 (×2, 92% In), 225 (99% In), 440 (89% N), 468 (×2, 89% N), 484 (×2, 92% N), 572 (99% N).", "Each element's frequency in cm⁻¹, if one of its atoms moved in every primitive cell, all in step, with the other atoms held, as a root mean square over sites and directions: In 170 and N 469. That leaves out the forces between an atom and its own copies, the nearest 3.5 Å away, so an atom that moved alone could be far faster. The root mean square of all the frequencies at Γ, with the three acoustic ones as zero, is 353 cm⁻¹."]}, "run_times": {"this_calculation": ["VASP, SCAN forces in one displaced cell for Γ phonons, 4 runs (4 atoms, 4,332 k-points): 10 to 12 min each on 16 vCPUs, summing to 46 min."]}}